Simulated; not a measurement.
{"formula": "Ba3NbF10", "space_group": "Cmcm", "property": "lattice thermal conductivity", "of": {"temperature_K": 600}, "method": {"name": "the phonons' Boltzmann equation with three-phonon, four-phonon and isotope scattering but none by spins, and wave-like tunnelling between branches, on forces from r²SCAN", "program": "The DFT code, phono3py 4.13 and FourPhonon 1.3, with our own scripts for the force constants", "known_error": "In our tests near 300 K, some in PBEsol, crystals that were too anharmonic for this method or had imaginary modes came out at 0.3 to 4 times the measured value."}, "notes": ["The crystal is taken as perfectly ordered, and any mixing of its elements on one kind of site, as in a solid solution, would usually lower the conductivity, and greatly if their masses differ widely.", "The forces are those of the ferromagnetic state that was calculated, at 0 K. Heat that the spins carry is left out, and so is their scattering of phonons. That scattering would lower the lattice's part, above all where the spins are disordered. In our test at 300 K, MnF₂, MnO and MnTe, and NiO and Fe₂O₃ with a U, came out at 0.7 to 1.4 times their measured conductivities, but Cr₂O₃ at 3.4 times.", "An element's sites are numbered in the order in which the structure lists them.", "Wavevectors q are in the reciprocal axes of the conventional cell.", "The remaining notes are on the crystal's structure and ground state.", "r²SCAN can choose the wrong magnetic order, or give one to a crystal that really has none."], "caution": "Some of these results are doubtful; see the notes after them.", "structure": {"cell": {"a": 10.992, "b": 13.168, "c": 6.066}, "sites": [["Ba", "4c", 0, 0.1127, 0.25], ["Ba", "8g", 0.2135, 0.3877, 0.25], ["Nb", "4c", 0, 0.6804, 0.25], ["F", "8e", 0.1387, 0, 0], ["F", "8f", 0, 0.3953, 0.0387], ["F", "8g", 0.1618, 0.5979, 0.25], ["F", "16h", 0.1172, 0.234, 0.5397]], "relaxed_in": "r²SCAN", "starting_structure": "a guess, made by putting other elements into another crystal's structure, and relaxing or resizing it with learned potentials"}, "values": {"conductivity_W_per_m_K": null}, "ground_state": {"method": "r²SCAN", "program": "dft", "energy_above_hull_meV_per_atom": 0, "magnetic_order": "ferromagnetic", "kind_of_order_is_decided_in_this_method": false}, "notes_on_the_results": {"notes": ["Those differ slightly, which adds to the error of any difference between the runs, and can by itself fail a check.", "The conductivity isn't settled, since at 600 K the calculated widths of its phonons are on average 9.1% of their frequencies, and we trust this perturbation theory only up to 8%. The fitted force constants give no imaginary phonon.", "The solution itself came to 0.90 W/(m K), as a mean over directions. That and the figures below may be far off, and count as no values. In our tests, crystals that were too anharmonic mostly came out at 0.4 to 0.9 times their measured conductivities, but CuI at 4 times. The force constants were fitted to the forces in 48 randomly displaced supercells, with Born charges found by perturbation theory with PBEsol+U, on the crystal as relaxed in that, with a U of 3.5 eV on Nb.", "By direction, the solution came to 0.86 W/(m K) along a, 0.72 along b and 1.12 along c.", "The heat capacity is 2.55 MJ/(m³ K). In displacements as large as classical thermal motion's, the cubic forces are 26% of the harmonic ones. The strongest bonds set that figure, which says little of a loosely held atom. Over all the modes, most of which carry little heat, the phonons' widths are on average 9.1% of their frequencies. Four-phonon collisions make 23% of the scattering of those that carry the heat.", "Half of the heat is carried by phonons below 44 cm⁻¹, and nine tenths below 366, in a spectrum that reaches 551. Half is carried by free paths of over 3.8 nm, in modes that hold 0.74% of the heat capacity. Half is carried by phonons that are faster than 2.1 km/s, and half by those that live longer than 1.7 ps. These medians follow whichever modes still carry the heat, so more scattering can raise them.", "By frequency, in steps of 50 cm⁻¹ from zero, the shares of the heat are 55, 18, 5, 2, 3, 2, 3, 2, 3 and 3%, with 3% above 500. By branch, counted from the lowest at each wavevector, the first 6 carry 21, 18, 18, 3, 2 and 2%, and the other 78 together 37%.", "These are the 8 modes with the largest shares of the heat on this mesh of 210 wavevectors, each with its number of equivalent wavevectors, its frequency, speed and lifetime, and their joint share: branch 3 at q = (1/5, 0, 0), ×2, 26 cm⁻¹, 4.2 km/s, 8.7 ps, 4.4%; branch 3 at q = (0, 0, 1/7), ×2, 35 cm⁻¹, 4.3 km/s, 5.3 ps, 4.0%; branch 3 at q = (0, 1/3, 0), ×2, 35 cm⁻¹, 4.1 km/s, 4.2 ps, 3.2%; branch 1 at q = (1/5, 1/3, 0), ×4, 22 cm⁻¹, 2.1 km/s, 10 ps, 3.1%; branch 2 at q = (0, 0, 1/7), ×2, 19 cm⁻¹, 2.4 km/s, 9.6 ps, 2.3%; branch 2 at q = (1/5, 0, 1/7), ×4, 24 cm⁻¹, 2.3 km/s, 6.2 ps, 2.2%; branch 2 at q = (1/5, 1/3, 1/7), ×8, 29 cm⁻¹, 2.0 km/s, 4.1 ps, 2.1%; branch 1 at q = (0, 1/3, 1/7), ×4, 26 cm⁻¹, 2.1 km/s, 6.3 ps, 2.0%. The modes nearest Γ also stand for the longer waves that the mesh misses, so their shares, and those of the lowest frequencies, depend on the mesh. The four-phonon rates are sampled at random, so the lifetime and share of a mode that is scattered mostly that way can be far off.", "It would be 18% higher without four-phonon scattering, the same with one isotope of each element, and the same by relaxation times, which treat every collision as resisting the flow. Tunnelling between modes gives 51% of it, or 0.46 W/(m K), which is left out of the shares of the heat above. Our own correction for the longest sound waves, which phono3py's mesh samples poorly, gives 7% of the conductivity. In grains of 100 nm, whose walls scatter every phonon, it is 0.86 W/(m K), or 96% as much. That includes 0.46 W/(m K) of tunnelling, which was calculated again with the walls' scattering added to the modes' widths. Of the heat in those grains, tunnelling aside, half is carried below 50 cm⁻¹ and nine tenths below 389, and the lowest three branches carry 53%. With tunnelling, the conductivity within such a grain is 0.81 W/(m K) along a, 0.68 along b and 1.08 along c. Tunnelling isn't calculated again for the mean values without four-phonon scattering and with one isotope of each element, but is held at 0.46 W/(m K).", "By the fitted force constants, the lowest optical mode at Γ is 54 cm⁻¹, moving the atoms mostly along c, with 80% of its kinetic energy on Ba (80% on Ba2) and 20% on F; and the lowest mode of the waves that double the cell, at q = (1/2, 1/2, 0), is 38 cm⁻¹, with 59% of its kinetic energy on Ba (48% on Ba2 and 11% on Ba1), 26% on F and 15% on Nb. Under 40 cm⁻¹ the fit can be off by tens of cm⁻¹, and can hide a weak instability. A mode can be low because its atoms are heavy, so these shares needn't show which atom is held most loosely.", "At 600 K its phonons are strongly damped. Heat then also shifts their frequencies, which is left out, and can change the value by a third or more.", "A separate calculation of its harmonic spectrum, by frozen waves, found no imaginary mode at its own wavevectors.", "The remaining notes are on the crystal's structure and ground state.", "The magnetic order is undecided, since the lowest states are too close to rank with confidence.", "The gap depends on the order: in r²SCAN and on the same k-points, another state, with opposed spins and no net moment, has a gap that is 0.06 eV wider.", "Without a U, the gap in r²SCAN of a compound with moments on an open d shell can be several times too narrow."]}, "run_times": {"this_property": ["Drawing of randomly displaced supercells: 2 s on 4 vCPUs (AMD EPYC).", "r²SCAN single point, 50 runs (spin-polarised): from 26 s (84 atoms, 6 k-points) to 2.9 min (140 atoms, 9 k-points) on 16 vCPUs (AMD EPYC), summing to 47 min.", "r²SCAN single point, 4 runs (spin-polarised): from 2.6 min (112 atoms, 4 k-points) to 5.9 min (140 atoms, 4 k-points) on 16 vCPUs (AMD EPYC), summing to 19 min.", "PBEsol+U single point, 2 runs (28 atoms, 24 k-points, spin-polarised): 16 to 18 s each on 4 vCPUs (AMD EPYC).", "PBEsol+U single point (28 atoms, 90 k-points, spin-polarised): 18 s on 16 vCPUs (AMD EPYC).", "PBEsol+U search for the lowest filling of the orbitals (28 atoms, 8 k-points, spin-polarised, light settings): 97 s on 4 vCPUs (AMD EPYC).", "PBEsol+U relaxation (28 atoms, 24 k-points, spin-polarised, 6 steps): 16 s on 16 vCPUs (AMD EPYC).", "PBEsol+U single point with band energies, 3 runs (28 atoms, 90 k-points, spin-polarised): from 16 s (bands at 7 k-points) to 36 s (bands at 37 k-points) on 16 vCPUs (AMD EPYC), summing to 81 s.", "PBEsol+U DFPT permittivity and Born charges with their ground state (28 atoms, 24 k-points, further k-points of its own for the field's response, spin-polarised): 49 s on 16 vCPUs (AMD EPYC).", "phono3py and FourPhonon, phonon Boltzmann transport with three-phonon scattering and randomly sampled four-phonon processes, after a fit of force constants to given forces (28 atoms, 210 three-phonon q-points): 4.8 min on 16 vCPUs (AMD EPYC).", "Together these used 20 vCPU-hours."]}}